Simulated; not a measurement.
{"formula": "NaLiGaI3", "space_group": "P2_1/m", "property": "orbital make-up of the electronic states", "method": {"name": "r²SCAN+rVV10, with Löwdin's projections of the states", "program": "our DFT code", "known_error": "In our tests on 61 crystals, our DFT code and VASP agreed within 0.05 eV on a centre and 1 point on a share nine times in ten, but another choice of orbitals often changes a share by 10 to 60% of itself, and typically moves a centre by 0.1 eV, or by 0.3 for an early metal's d and 0.7 for a metal's p."}, "notes": ["Our DFT code projects the states on free atoms' orbitals, made orthogonal by Löwdin's method, and our own script averages over energy, so counts and shares are approximate.", "A shell's centre is the mean energy of the middle 80% of its filled states, over all its element's atoms, and its marks are the means around their 10% and 90% points. Its count includes its share of the bonds, so a formally empty shell has one too.", "Energies are from the valence-band top, and states are counted down to −17 eV. A shell may have gaps between its marks, so its centre is a mean and needn't be a level. Weight in a distant band can pull a mark far out, and the centre too.", "The shares of the highest filled and the lowest empty state are means over any states that are degenerate with them. Those within 0.3 eV can differ, since a flatter band nearby can outweigh that state.", "The rest of the states lies in shells that aren't named, such as most elements' outer s, or in no orbital, as between the atoms. Most metals' empty p shells aren't projected on, so their neighbours' counts and shares take in part of that weight.", "These states are calculated without spin–orbit coupling, which would split I 5p.", "The remaining notes are on the crystal's structure and ground state.", "The gap of a halide in r²SCAN+rVV10 is typically 25 to 35% too narrow, by our tests."], "caution": "The crystal's structure or ground state is in some doubt; see the notes after the results.", "values": {"filled_shells": {"Ga 4s": {"electrons_per_atom": 2.0, "centre_eV": -3.33, "lower_mark_eV": -4.9, "upper_mark_eV": -0.2}, "Ga 4p": {"electrons_per_atom": 1.1, "centre_eV": null, "lower_mark_eV": null, "upper_mark_eV": -1.6}, "I 5p": {"electrons_per_atom": 5.5, "centre_eV": -2.02, "lower_mark_eV": -3.3, "upper_mark_eV": -1.0}}, "shares_within_0.3_eV_of_the_valence_band_top_percent": {"I 5p": 63, "Ga 4s": 34, "Ga 4p": 1, "the rest": 3}, "shares_within_0.3_eV_of_the_conduction_band_bottom_percent": {"Ga 4p": 61, "I 5p": 8, "the rest": 31}, "shares_of_the_highest_filled_state_percent": {"I 5p": 62, "Ga 4s": 35, "Ga 4p": 1, "the rest": 2}, "shares_of_the_lowest_empty_state_percent": {"Ga 4p": 57, "I 5p": 3, "the rest": 39}}, "structure": {"cell": {"a": 9.213, "b": 4.494, "c": 10.375, "beta": 100.88}, "sites": [["Na", "2e", 0.1688, 0.25, 0.1845], ["Li", "2e", 0.0921, 0.25, 0.597], ["Ga", "2e", 0.6525, 0.25, 0.149], ["I", "2e", 0.0865, 0.25, 0.8588], ["I", "2e", 0.5958, 0.25, 0.8426], ["I", "2e", 0.7897, 0.25, 0.4939]], "relaxed_in": "r²SCAN+rVV10", "starting_structure": "a calculated one from the Alexandria database"}, "ground_state": {"method": "r²SCAN+rVV10", "program": "our DFT code", "energy_above_hull_meV_per_atom": 105, "magnetic_order": "none"}, "notes_on_the_results": {"notes": ["Part of Ga 4p lies far down, among the s bands, which pull its lower mark down to −12.2 eV, and can pull its centre too, which comes out at −3.67 eV, so neither is given as a value.", "The remaining notes are on the crystal's structure and ground state.", "The crystal's relaxation moved far from the starting structure."]}, "run_times": {"this_property": ["Our DFT code, r²SCAN+rVV10 single point with density of states (12 atoms, 54 k-points, 468-point k-mesh for the density of states): 52 s on 16 vCPUs (Intel Xeon)."]}}